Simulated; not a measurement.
{"formula": "MgCdSe2", "space_group": "P-4m2", "property": "second-order optical susceptibility", "method": {"name": "r²SCAN perturbation theory to third order, for the electrons at low frequency with the ions held, on the structure from r²SCAN+rVV10", "program": "The DFT code, with our own scripts for the figures over directions", "known_error": "In our tests on 17 crystals with gaps over 1.5 eV in r²SCAN, a main entry was typically 15% from the one measured with infrared light and at worst 3 times it, in NaNO₂, and small entries were far rougher."}, "notes": ["The response has local fields but no excitons, and keeps r²SCAN's own gap, which is about 2.1 eV on its k-mesh, though a mesh can miss the band edges.", "d is half of χ⁽²⁾, in Voigt's notation with x, y and z along a, b and c. Symmetry, and Kleinman's at low frequency, gives the entries that aren't listed, and all change sign in the inverted crystal.", "A powder's d is Kurtz and Perry's root mean square over orientations, which ignores phase matching. The largest d is a size, without its sign.", "Miller's ratio is the powder's d over the cube of the mean linear susceptibility.", "A direction in square brackets is a lattice vector's.", "The remaining notes are on the crystal's structure and ground state.", "The gap in r²SCAN+rVV10 is typically 20 to 30% too narrow, by our tests."], "values": {"powder_d_pm_per_V": 10.2, "largest_d_with_pump_and_harmonic_polarised_alike_pm_per_V": 13.9, "light_polarised_for_that_d": "along [201]", "d_pm_per_V": {"d31": -12.0}, "refractive_indices_for_light_polarised": {"across c": 2.279, "along c": 2.267}, "miller_ratio_pm_per_V": 0.14}, "structure": {"cell": {"a": 4.263, "c": 5.982}, "sites": [["Mg", "1a", 0, 0, 0], ["Cd", "1c", 0.5, 0.5, 0.5], ["Se", "2g", 0, 0.5, 0.2389]], "relaxed_in": "r²SCAN+rVV10", "starting_structure": "a calculated one, made by putting other elements into a structure from the Materials Project or the Crystallography Open Database and relaxing it with the learned potential PET-OMat"}, "ground_state": {"method": "r²SCAN+rVV10", "program": "dft", "energy_above_hull_meV_per_atom": 14, "magnetic_order": "none"}, "run_times": {"this_property": ["r²SCAN DFPT Raman tensors and χ⁽²⁾ with their ground state (4 atoms, 144 k-points, 800-point k-mesh for the density and further k-points of its own for the field's response): 46 s on 16 vCPUs (AMD EPYC)."]}}